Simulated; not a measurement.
{"formula": "K2AuP", "space_group": "Cmcm", "property": "electronic permittivity and Born charges", "method": {"name": "HSE06 perturbation theory, with the ions held, on the structure from r²SCAN+rVV10", "program": "dft", "known_error": "In our tests of HSE06 on 19 crystals without moments, the electronic permittivity was typically 2% from the measured one, and at worst 35% too low."}, "notes": ["Those differ slightly, which adds to the error of any difference between the runs, and can by itself fail a check.", "The indices and the reflectance, at normal incidence, hold well below the gap and above the vibrations, and the polarisability is by Clausius and Mossotti's relation. A single permittivity is a mean over directions, and the single index and the reflectance follow from the mean electronic permittivity. The principal indices are listed lowest first, and the birefringence is their spread.", "Tensors have x along a and y in the plane of a and b, and a Born tensor is that of the atom at its site's listed position, with a row for each direction of the field.", "The structure's stability wasn't tested in HSE06.", "The values leave out spin–orbit coupling.", "The remaining notes are on the crystal's structure and ground state.", "The gap in r²SCAN+rVV10 is typically 20 to 30% too narrow, by our tests."], "caution": "Some of these results are doubtful; see the notes after them.", "structure": {"cell": {"a": 9.68, "b": 7.396, "c": 6.086}, "sites": [["K", "8g", 0.1716, 0.3541, 0.25], ["Au", "4a", 0, 0, 0], ["P", "4c", 0, 0.7485, 0.25]], "relaxed_in": "r²SCAN+rVV10", "starting_structure": "a measured one from the Crystallography Open Database"}, "values": {"electronic_permittivity": 5.98, "refractive_index": 2.44, "principal_refractive_indices": [2.079, 2.401, 2.801], "birefringence": 0.721, "reflectance_below_the_gap": 0.176, "electronic_polarisability_Å3_per_formula_unit": 16.2, "electronic_permittivity_tensor": [[4.32, 0, 0], [0, 5.76, 0], [0, 0, 7.84]], "born_charges_e": [{"site": "K", "mean": 1.11, "tensor": [[1.17, 0.14, 0], [0.26, 1.12, 0], [0, 0, 1.05]]}, {"site": "Au", "mean": -0.02, "tensor": [[-0.96, 0, 0], [0, 0.43, -0.8], [0, -2.08, 0.46]]}, {"site": "P", "mean": -2.2, "tensor": [[-1.37, 0, 0], [0, -2.67, 0], [0, 0, -2.55]]}]}, "ground_state": {"method": "r²SCAN+rVV10", "program": "dft", "energy_above_hull_meV_per_atom": 0, "magnetic_order": "none"}, "notes_on_the_results": {"notes": ["The field's first k-mesh was too coarse, so HSE06's response is from a finer one.", "Where the gap without exact exchange is narrow or closed, as it is here, HSE06's electronic permittivity can be far off."]}, "run_times": {"this_property": ["HSE06 single point (8 atoms, 36 k-points): 14 s on 16 vCPUs (Intel Xeon).", "HSE06 DFPT permittivity and Born charges with their ground state (8 atoms, 36 k-points): 11 min on 16 vCPUs (Intel Xeon).", "r²SCAN DFPT permittivity and Born charges with their ground state (8 atoms, 36 k-points): 2.6 min on 4 vCPUs (Intel Xeon).", "r²SCAN DFPT permittivity and Born charges with their ground state (8 atoms, 5×5×5 k-mesh, further k-points of its own for the field's response): 25 s on 16 vCPUs (AMD EPYC).", "HSE06 DFPT permittivity and Born charges with their ground state (8 atoms, 180 k-points, further k-points of its own for the field's response): 2.8 min on 32 vCPUs (Intel Xeon).", "Together these used 4.7 vCPU-hours."]}}